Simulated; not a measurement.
{"formula": "CaH2", "space_group": "Pnma", "property": "point defect", "of": {"defect": "Na on Ca's site"}, "method": {"name": "r²SCAN supercell at one k-point, searched from several starting structures in PBEsol, corrected for its size, and set against HSE06's band edges", "program": "VASP 6.6.1, with our DFT code for the band edges and the permittivity, and pydefect 0.10.1 for the correction", "known_error": "Twenty-four acceptors' levels were 0.26 eV from measured ones on average, and mostly too deep; formation energies were 0.5 eV off for Schottky and Frenkel pairs, nearly all in halides, and a like calculation of neutral oxygen vacancies was 0.8 eV off."}, "notes": ["Charges from +1 to −1 were calculated, in a supercell of 72 atoms whose images lie 9.6 Å apart. There, at one mean-value k-point, away from Γ, VASP relaxed ten defect structures with PBEsol, and then, with r²SCAN, the best at each charge that the defect held. A relaxation stops, often at its first step in the second functional, once it is predicted to gain under 4 meV more in the first or 8 meV in the second, and that gain is counted. One that runs out of steps may have up to 50 meV left. The size correction (after Kumagai and Oba) uses a static permittivity of 10.5 to 11.1 by axis.", "This Na has no valence electron left to give once the defect's charge is −1, so at +1 the further holes are on the host's atoms. Only the nearest neighbours are listed, so longer bonds may be left out. HSE06 often makes so wide a gap too narrow, by a few tenths of an eV or, in the widest, by over 2 eV, so levels may lie further from one edge or both than is given, and one just inside the true gap may be missed. The edges' error also passes into the formation energies of charged states, and of those with a shallow or localised carrier.", "The remaining notes are on the crystal's structure and ground state.", "The gap in r²SCAN is typically 20 to 30% too narrow, by our tests."], "caution": "Some of these results are doubtful; see the notes after them.", "values": {"host_band_gap_eV": 4.05, "stable_charges": [1, -1], "transition_levels": [{"charges": "+1/-1", "above_valence_band_eV": 1.39, "below_conduction_band_eV": 2.66}], "formation_energy_with_fermi_level_at_valence_band_top_eV": {"+1": 0.85, "-1": 3.64}, "formation_energy_with_fermi_level_in_mid_gap_eV": 1.62, "growth_for_these_energies": {"favours_the_defect": "most", "chemical_potentials_from_elements_at_0_K_eV": {"Na": 0.0, "Ca": -0.6}, "in_equilibrium_with": ["H₂ gas at 1000 K and 1 bar", "elemental Na"]}}, "structure": {"cell": {"a": 5.888, "b": 3.555, "c": 6.759}, "sites": [["Ca", "4c", 0.2392, 0.25, 0.1111], ["H", "4c", 0.3557, 0.25, 0.4278], ["H", "4c", 0.4737, 0.25, 0.8238]], "relaxed_in": "r²SCAN", "starting_structure": "a measured one from the Crystallography Open Database"}, "ground_state": {"method": "r²SCAN", "program": "our DFT code", "energy_above_hull_meV_per_atom": 0, "magnetic_order": "none"}, "notes_on_the_results": {"notes": ["Aligned by the mean electrostatic potential, HSE06's valence-band top lies 0.34 eV below r²SCAN's, and its conduction-band bottom 0.21 eV above r²SCAN's, whose gap is 3.50 eV with the supercell's settings. Unless it is said below, a deep level stays put while those edges move, so its depth changes by that edge's shift.", "The level (+1/−1) takes more than one electron at once (negative U), and there the charge 0 lies 0.52 eV higher with its hole self-trapped (and its self-interaction taken out).", "At a charge of −1, it has 7 H at 2.24 to 2.67 Å, where Ca had 9 H at 2.24 to 2.61 Å (of which 2 H are now 2.85 Å away). At a charge of +1, it has 6 H at 2.18 to 2.72 Å, where Ca had 9 H at 2.24 to 2.61 Å (of which 3 H are now 2.72 to 4.15 Å away), and one H atom has moved 1.8 Å away from the defect's site.", "At a charge of 0 the hole is trapped on the sites of two H that were 2.56 Å apart and have closed to 1.01 Å, and its level is taken to move with the valence-band top. The orbital beside those two H is unlike the valence band's, so a better functional would move the two differently, and the energy is less certain than usual. Zero-point motion, which is large for H, is left out.", "These further numbers aren't settled. The distortion that traps the hole costs 2.40 eV, so that its light would peak at 0.78 eV.", "With the Fermi level at the valence-band top, the formation energy is 2.77 eV at a charge of 0. By these runs that charge is never stable.", "H₂ is taken as no richer than at 1000 K and 1 bar, and all else is at 0 K. With the Fermi level less than 0.41 eV below the conduction-band bottom its energy is below zero, so it would form until it had pushed the Fermi level back.", "The remaining notes are on the crystal's structure and ground state.", "Only estimates put some other structures of this formula higher, so one may still be lower. They rest partly on a stored DFT result in VASP's r²SCAN, shifted by a fit to the scale of our DFT code's r²SCAN, and partly on a structure that a learned potential relaxed, and DFT didn't."]}, "run_times": {"this_property": ["Our DFT code, r²SCAN single point (12 atoms, 60 k-points): 5 s on 4 vCPUs (AMD EPYC).", "Our DFT code, HSE06 single point with band energies (12 atoms, 54 k-points, bands at 5 k-points): 27 s on 16 vCPUs (AMD EPYC).", "Our DFT code, r²SCAN single point with band energies (12 atoms, 160 k-points, bands at 4 k-points): 8 s on 4 vCPUs (AMD EPYC).", "Our DFT code, r²SCAN DFPT Γ-point phonons, permittivity and Born charges with their ground state (12 atoms, 60 k-points, further k-points of its own for the field's response): 12 s on 16 vCPUs (AMD EPYC).", "pydefect, finite-size charge corrections, 36 runs: 2 to 5 s each on 4 vCPUs, summing to 1.7 min.", "Its runs, timed or not, include those on the perfect crystal, and any on an element, but not those behind its hull of competing phases."]}}